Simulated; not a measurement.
{"formula": "Ca2Bi2O2S3", "space_group": "C2/m", "property": "lattice thermal conductivity", "of": {"temperature_K": 600}, "method": {"name": "the phonons' Boltzmann equation with three-phonon, four-phonon and isotope scattering, and wave-like tunnelling between branches, on forces from r²SCAN", "program": "The DFT code, phono3py 4.13 and FourPhonon 1.3, with our own scripts for the force constants", "known_error": "In our tests near 300 K, some in PBEsol, crystals that were too anharmonic for this method or had imaginary modes came out at 0.3 to 4 times the measured value."}, "notes": ["The crystal is taken as perfectly ordered, and any mixing of its elements on one kind of site, as in a solid solution, would usually lower the conductivity, and greatly if their masses differ widely.", "An element's sites are numbered in the order in which the structure lists them.", "Wavevectors q are in the reciprocal axes of the conventional cell.", "The vibrations are calculated without spin–orbit coupling, which can shift them with such heavy atoms.", "The remaining notes are on the crystal's structure and ground state.", "Without spin–orbit coupling, the gap in r²SCAN of a compound of Pb, Bi or Po can be far wider than the real one, as it is in PbTe and Bi₂Te₃.", "With spin–orbit coupling a gap in r²SCAN is usually too narrow, so it needn't be nearer the real one than the gap without."], "caution": "Some of these results are doubtful; see the notes after them.", "structure": {"cell": {"a": 12.805, "b": 3.916, "c": 9.927, "beta": 127.9}, "sites": [["Ca", "4i", 0.1068, 0, 0.361], ["Bi", "4i", 0.292, 0, 0.8559], ["O", "4i", 0.2901, 0, 0.6406], ["S", "2a", 0, 0, 0], ["S", "4i", 0.3955, 0, 0.2637]], "relaxed_in": "r²SCAN", "starting_structure": "a calculated one, made by putting other elements into a structure from the Materials Project or the Crystallography Open Database and relaxing it with the learned potential PET-OMat"}, "values": {"conductivity_W_per_m_K": null}, "ground_state": {"method": "r²SCAN", "program": "dft", "energy_above_hull_meV_per_atom": 13, "magnetic_order": "none"}, "notes_on_the_results": {"notes": ["The conductivity isn't settled, since at 600 K the calculated widths of its phonons are on average 9.4% of their frequencies, and we trust this perturbation theory only up to 8%. The fitted force constants give no imaginary phonon.", "The solution itself came to 1.16 W/(m K), as a mean over directions. That and the figures below may be far off, and count as no values. In our tests, crystals that were too anharmonic mostly came out at 0.4 to 0.9 times their measured conductivities, but CuI at 4 times. The force constants were fitted to the forces in 158 randomly displaced supercells, with Born charges found by perturbation theory with r²SCAN.", "By direction, the solution came to 0.86 W/(m K) along a, 1.70 along b and 0.76 along c, and its principal values are 0.75, 1.02 and 1.70. The lowest lies 11° from c.", "The heat capacity is 1.85 MJ/(m³ K). In displacements as large as classical thermal motion's, the cubic forces are 27% of the harmonic ones. The strongest bonds set that figure, which says little of a loosely held atom. Over all the modes, most of which carry little heat, the phonons' widths are on average 9.4% of their frequencies. Four-phonon collisions make 18% of the scattering of those that carry the heat.", "Half of the heat is carried by phonons below 38 cm⁻¹, and nine tenths below 216, in a spectrum that reaches 572 and whose widest gap runs from 411 to 470. Half is carried by free paths of over 7.7 nm, in modes that hold 0.91% of the heat capacity. Half is carried by phonons that are faster than 2.2 km/s, and half by those that live longer than 3.6 ps. These medians follow whichever modes still carry the heat, so more scattering can raise them. Those figures are of the mean over directions. In the worst one, half of the heat is carried by modes that hold 0.29% of the heat capacity, and the carriers' velocities have a median component that way of 1.5 km/s, and their lifetimes a median of 4.9 ps. In the best, those are 1.5%, 1.9 km/s and 1.9 ps.", "By frequency, in steps of 50 cm⁻¹ from zero, the shares of the heat are 58, 15, 8, 7, 3, 1, 2 and 1%, with 4% above 400. By branch, counted from the lowest at each wavevector, the first 6 carry 27, 19, 18, 3, 2 and 3%, and the other 21 together 29%.", "These are the 8 modes with the largest shares of the heat on this mesh of 1,050 wavevectors, each with its number of equivalent wavevectors, its frequency, speed and lifetime, and their joint share: branch 1 at q = (1/5, 0, −1/7), ×2, 10 cm⁻¹, 3.1 km/s, 40 ps, 3.4%; branch 1 at q = (0, 1/15, 0), ×2, 12 cm⁻¹, 2.1 km/s, 63 ps, 2.6%; branch 3 at q = (1/5, 0, −1/7), ×2, 20 cm⁻¹, 4.1 km/s, 16 ps, 2.2%; branch 2 at q = (1/5, 1/15, −1/7), ×4, 19 cm⁻¹, 2.6 km/s, 22 ps, 2.2%; branch 1 at q = (1/5, 1/15, −1/7), ×4, 16 cm⁻¹, 2.1 km/s, 26 ps, 1.9%; branch 3 at q = (0, 1/15, 1/7), ×4, 35 cm⁻¹, 4.0 km/s, 7.4 ps, 1.8%; branch 2 at q = (0, 0, 1/7), ×2, 13 cm⁻¹, 2.2 km/s, 41 ps, 1.8%; branch 3 at q = (1/5, 0, 0), ×2, 29 cm⁻¹, 4.0 km/s, 11 ps, 1.7%. The modes nearest Γ also stand for the longer waves that the mesh misses, so their shares, and those of the lowest frequencies, depend on the mesh. The four-phonon rates are sampled at random, so the lifetime and share of a mode that is scattered mostly that way can be far off.", "It would be 18% higher without four-phonon scattering, the same with one isotope of each element, and 1% lower by relaxation times, which treat every collision as resisting the flow. Tunnelling between modes gives 30% of it, or 0.35 W/(m K), which is left out of the shares of the heat above. Our own correction for the longest sound waves, which phono3py's mesh samples poorly, gives 9% of the conductivity. In grains of 100 nm, whose walls scatter every phonon, it is 1.02 W/(m K), or 88% as much. That includes 0.35 W/(m K) of tunnelling, which was calculated again with the walls' scattering added to the modes' widths. Of the heat in those grains, tunnelling aside, half is carried below 50 cm⁻¹ and nine tenths below 249, and the lowest three branches carry 56%. With tunnelling, the conductivity within such a grain is 0.75 W/(m K) along a, 1.55 along b and 0.64 along c. Tunnelling isn't calculated again for the mean values without four-phonon scattering and with one isotope of each element, but is held at 0.35 W/(m K).", "By the fitted force constants, the lowest optical mode at Γ is 61 cm⁻¹, moving the atoms mostly along b, with 93% of its kinetic energy on Bi; and the lowest mode of the waves that double the cell, at q = (0, 0, 1/2), is 26 cm⁻¹, moving the atoms mostly along a, with 69% of its kinetic energy on Bi and 18% on S (12% on S2). Under 40 cm⁻¹ the fit can be off by tens of cm⁻¹, and can hide a weak instability. A mode can be low because its atoms are heavy, so these shares needn't show which atom is held most loosely.", "At 600 K its phonons are strongly damped. Heat then also shifts their frequencies, which is left out, and can change the value by a third or more.", "A separate calculation of its harmonic spectrum, by frozen waves, found no imaginary mode at its own wavevectors."]}, "run_times": {"this_property": ["Drawing of randomly displaced supercells: 1 s on 4 vCPUs (Intel Xeon).", "r²SCAN single point, 136 runs: from 9 s (27 atoms, 4 k-points) to 26 s (36 atoms, 2×2×2 k-mesh) on 4 vCPUs (AMD EPYC), summing to 38 min.", "r²SCAN single point, 26 runs (45 atoms): from 8 s to 13 s (both of those: 2×2×2 k-mesh) on 16 vCPUs (AMD EPYC), summing to 4.3 min.", "r²SCAN DFPT permittivity and Born charges with their ground state (9 atoms, 81 k-points, further k-points of its own for the field's response): 23 s on 16 vCPUs (AMD EPYC).", "phono3py and FourPhonon, phonon Boltzmann transport with three-phonon scattering and randomly sampled four-phonon processes, after a fit of force constants to given forces (9 atoms, 1,050 three-phonon q-points): 4.5 min on 16 vCPUs (AMD EPYC).", "Together these used 5.0 vCPU-hours."]}}